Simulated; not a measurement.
{"formula": "Mo2IrB2", "space_group": "Pnnm", "property": "Mössbauer parameters", "of": {"nucleus": "193Ir"}, "method": {"name": "r²SCAN", "program": "dft", "known_error": "These runs use's own PAW data, which differ from the ground state's."}, "notes": ["Spin–orbit coupling is left out, which can move the gradients at and beside Ir. In our tests it moved some heavy elements' by next to nothing, and Bi's in Bi₂Se₃ by over half."], "structure": {"cell": {"a": 7.352, "b": 9.397, "c": 3.239}, "sites": [["Mo", "4g", 0.0717, 0.1381, 0], ["Mo", "4g", 0.3108, 0.8686, 0], ["Ir", "4g", 0.1214, 0.6107, 0], ["B", "4g", 0.376, 0.2619, 0], ["B", "4g", 0.3829, 0.4598, 0]], "relaxed_in": "r²SCAN", "starting_structure": "a measured one from the Crystallography Open Database"}, "values": {"sites": {"Ir": {"isomer_shift_mm_per_s": 0.4, "quadrupole_splitting_mm_per_s": -0.64, "Vzz_1e21_V_per_m2": -4.11, "asymmetry": 0.07, "Vzz_axis": "at 53° to its shortest bond (to B)"}}}, "ground_state": {"method": "r²SCAN", "program": "dft", "energy_above_hull_meV_per_atom": 43, "magnetic_order": "none"}, "notes_on_the_results": {"notes": ["The parameters are for atoms at rest. Velocities are for the γ ray of 73 keV. The splitting has the sign of eQVzz, for the ground level's tabulated quadrupole moment Q of +751 mb (Stone, IAEA, INDC(NDS)-0833, 2021).", "By Löwdin's projections in the DFT code, Ir's d orbitals hold 7.81 electrons, and dxy + dx²−y² − (dxz + dyz)/2 − dz² is +0.11, with z along the axis of Vzz. These counts move charge from anions to cations, so they compare only between sites with like neighbours, and to about 0.03 electron. A positive imbalance makes Vzz more positive, but uneven p orbitals, which aren't counted, often outweigh it.", "The isomer shift is against Ir metal, from the density at the nucleus by a straight line that is fitted to the measured shifts of 7 sites. So few sites make the known error itself unsure, and five of them are complex ions, which we calculated in salts of our own choice."]}, "run_times": {"this_property": ["r²SCAN single point with electric field gradients (20 atoms, 840 k-points): 90 s on 4 vCPUs (Intel Xeon).", "r²SCAN single point with electric field gradients on a coarser k-mesh as a check (20 atoms, 400 k-points): 87 s on 4 vCPUs (Intel Xeon).", "r²SCAN single point (20 atoms, 400 k-points): 22 s on 16 vCPUs (AMD EPYC).", "Together these used 18 vCPU-minutes."]}}